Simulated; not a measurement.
{"formula": "K3BaI4", "space_group": "P6_3/mmc", "property": "refractive index and optical absorption", "method": {"name": "r²SCAN+rVV10 by independent particles, moved to HSE06's gap, without excitons, local fields, phonons or spin–orbit coupling", "program": "dft", "known_error": "We have no test on magnets, and in our tests on 54 other crystals with direct gaps over 1.2 eV, it missed the refractive index measured below the gap by 3% on average."}, "notes": ["In a magnet one shift for all transitions is crude, and those within an ion's own shell, which colour many such crystals, are missing. If p, d or f levels of I form a band edge, spin–orbit coupling mixes them, which can brighten a weak or forbidden transition, though not one that parity forbids, and can shrink the spread between polarisations.", "The onsets share the error of HSE06's gap. We have no test on such magnets, and in our tests on 44 magnetic insulators of 3d metals HSE06 missed the measured gap by 0.7 eV on average.", "The remaining notes are on the crystal's structure and ground state.", "r²SCAN+rVV10 can choose the wrong magnetic order, or give one to a crystal that really has none."], "caution": "The crystal's structure or ground state is in some doubt; see the notes after the results.", "values": {"refractive_index_at_long_wavelengths": 2.1, "electronic_permittivity": 4.42, "refractive_index_at_589_nm": 1.33, "refractive_index_at_589_nm_by_polarisation": {"across c": 1.2, "along c": 1.67}, "birefringence_at_long_wavelengths": 0.173, "birefringence_at_589_nm": 0.474, "abbe_number": null, "onset_of_direct_absorption_at_1_per_μm_eV": 1.28, "onset_above_band_gap_eV": 0.92, "onset_of_direct_absorption_at_10_per_μm_eV": 1.8, "direct_absorption_at_589_nm_per_μm": 16, "efficiency_of_an_ideal_solar_cell_0.5_μm_thick_by_direct_absorption_percent": 3.7}, "structure": {"cell": {"a": 4.821, "c": 34.088}, "sites": [["K", "2a", 0, 0, 0], ["K", "4f", "1/3", "2/3", 0.6222], ["Ba", "2c", "1/3", "2/3", 0.25], ["I", "4e", 0, 0, 0.1826], ["I", "4f", "1/3", "2/3", 0.0612]], "relaxed_in": "r²SCAN+rVV10", "starting_structure": "a calculated one from the Alexandria database"}, "ground_state": {"method": "r²SCAN+rVV10", "program": "dft", "energy_above_hull_meV_per_atom": 5, "magnetic_order": "ferromagnetic", "kind_of_order_is_decided_in_this_method": false}, "notes_on_the_results": {"notes": ["Every transition is moved up by 0.23 eV, which makes the least direct gap 1.22 eV, as in HSE06. The band gap in HSE06 is 0.36 eV, and without a phonon or the flip of a spin nothing is absorbed between the two.", "The transition across r²SCAN+rVV10's least direct gap, at Γ, is forbidden or nearly so: its Kane energy 2|p|²/m is under 0.01 eV. The first transition at that point whose mean Kane energy is 1 eV or more lies 0.20 eV higher.", "Some polarisation reaches 1 per μm at 1.28 eV, and at 1.41 eV all of them do, a spread of 0.14 eV. By axis, it is first reached at 1.28 eV across c and 1.41 eV along c.", "Up to 8 eV, the mean ε₂, smoothed by 0.1 eV, has peaks of 5.5 at 1.9 eV, 0.59 at 3.3 eV and 6.0 at 6.9 eV.", "Light of 589 nm lies above the direct gap, so the index there is the real part of a complex one, which we haven't tested and which can change fast with the wavelength. The mean index doesn't rise from 656 nm to 486, where it is 2.54 and 1.45, so it has no Abbe number.", "Sunlight (AM1.5G) offers 67.5 mA/cm² above the band gap of 0.36 eV, of which a film 500 nm thick on a mirror, with no reflection at its front, absorbs 36.4 by direct transitions. With only the radiative loss of a perfect absorber with that gap, a film's efficiency would be 3.7%.", "The remaining notes are on the crystal's structure and ground state.", "The magnetic order is undecided, since the lowest states are too close to rank with confidence.", "The gap depends on the order: in r²SCAN+rVV10 and on the same k-points, another state, with opposed spins and no net moment, has a gap that is 0.10 eV wider.", "In r²SCAN+rVV10, a gap as narrow as this crystal's is often half the real one, or less."]}, "run_times": {"this_property": ["HSE06 single point with band energies (16 atoms, 25 k-points, bands at 6 k-points, spin-polarised): 69 s on 32 vCPUs (Intel Xeon).", "r²SCAN+rVV10 single point with independent-particle optics (16 atoms, 128 k-points, 229 bands, k·p interpolation between the k-points, spin-polarised): 1.8 min on 16 vCPUs (Intel Xeon).", "r²SCAN+rVV10 single point with independent-particle optics (16 atoms, 128 k-points, 1 k-point for the optics, 40 empty bands, spin-polarised): 1.9 min on 16 vCPUs (Intel Xeon).", "Together these used 96 vCPU-minutes."]}}